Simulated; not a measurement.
{"formula": "HgP2", "space_group": "Pna2_1", "property": "point defect", "of": {"defect": "Ge on P's site", "site": ["P", "4a", 0.1195, 0.437, 0.3492]}, "method": {"name": "HSE06 supercell at one k-point, with the atoms held where r²SCAN left them after a search in PBEsol, and corrected for its size", "program": "VASP 6.6.1, with our DFT code for the band gap and the permittivities, and pydefect 0.10.1 for the correction", "known_error": "Only two deep acceptors' levels were checked, which were 0.06 and 0.13 eV deeper than measured."}, "notes": ["Only the nearest neighbours are listed, so longer bonds may be left out.", "The remaining notes are on the crystal's structure and ground state.", "The gap in r²SCAN is typically 20 to 30% too narrow, by our tests."], "caution": "Some of these results are doubtful; see the notes after them.", "structure": {"cell": {"a": 9.863, "b": 5.447, "c": 5.154}, "sites": [["Hg", "4a", 0.1582, 0.1092, 0], ["P", "4a", 0.0082, 0.7289, 0.1547], ["P", "4a", 0.1195, 0.437, 0.3492]], "relaxed_in": "r²SCAN", "starting_structure": "a calculated one from the Open Quantum Materials Database"}, "values": {"host_band_gap_eV": 1.92, "stable_charges": [0, -1], "transition_levels": [{"charges": "0/-1", "above_valence_band_eV": null, "below_conduction_band_eV": null}]}, "ground_state": {"method": "r²SCAN", "program": "our DFT code", "energy_above_hull_meV_per_atom": 0, "magnetic_order": "none"}, "notes_on_the_results": {"notes": ["Charges from +1 to −1 were calculated, in a supercell of 48 atoms whose images lie 10.9 Å apart. There, at one mean-value k-point, away from Γ, VASP relaxed eight defect structures with PBEsol, and then, with r²SCAN, the best at each charge that the defect held. A relaxation stops, often at its first step in the second functional, once it is predicted to gain under 4 meV more in the first or 8 meV in the second, and that gain is counted. One that runs out of steps may have up to 50 meV left. The size correction (after Kumagai and Oba) uses a static permittivity of 14.2 to 16.3 by axis. Of two sites it is on the one that is lowest at a charge of −1, by 0.11 eV in PBEsol. Its other charges were started only there, and on another site its levels may differ.", "VASP then ran HSE06 on three of the defect's structures and on the perfect cell, with the atoms held. Those are the states that were stable in r²SCAN or might become so, and the hybrid hasn't tested any other charge. The valence-band top is the perfect cell's highest level, moved by r²SCAN's step from its k-point to the true top, and the gap of 1.9 eV is HSE06's by our DFT code. These values leave out spin–orbit coupling, which widens the ground state's gap by 0.02 eV.", "A carrier is widely spread in the hybrid. In so small a cell its exchange with itself and the size correction then make its level too deep, so that isn't settled. In our tests such acceptors came out 0.15 to 0.35 eV deeper than measured.", "A charge of +1 isn't counted, since its last carriers are probably the band's own, which only so small a cell holds near the defect.", "As the Fermi level rises through the gap, the defect's charge seems to go from +1 to 0, then −1. (+1/0) isn't settled, and came out 0.14 eV above the valence-band top and 1.78 eV below the conduction-band bottom. (0/−1) isn't settled, and came out 0.41 eV above the valence-band top and 1.51 eV below the conduction-band bottom.", "Counting from the valence-band top, the study from r²SCAN's energies, in the same gap, has (0/−1) at 0.20 eV.", "At a charge of −1, it has 2 P at 2.31 Å and 2 Hg at 2.51 to 2.55 Å, where P had 2 P at 2.18 to 2.21 Å and 2 Hg at 2.51 to 2.56 Å. At a charge of 0, with one unpaired electron, it has 2 P at 2.32 Å and 2 Hg at 2.54 to 2.64 Å, where P had 2 P at 2.18 to 2.21 Å and 2 Hg at 2.51 to 2.56 Å. At a charge of +1, it has 2 P at 2.32 Å and 2 Hg at 2.56 to 2.73 Å, where P had 2 P at 2.18 to 2.21 Å and 2 Hg at 2.51 to 2.56 Å.", "At a charge of +1 and 0 a carrier has a wide orbital, which in so small a cell gains up to 0.12 eV too much by exchange with itself, so it may be bound that much less."]}, "run_times": {"this_property": ["Our DFT code, r²SCAN single point (12 atoms, 36 k-points): 10 s on 4 vCPUs (AMD EPYC).", "Our DFT code, HSE06 single point with band energies (12 atoms, 64 k-points, bands at 4 k-points): 1.9 min on 16 vCPUs (AMD EPYC).", "Our DFT code, r²SCAN single point with band energies (12 atoms, 64 k-points, bands at 4 k-points): 13 s on 4 vCPUs (AMD EPYC).", "Our DFT code, r²SCAN DFPT Γ-point phonons, permittivity and Born charges with their ground state (12 atoms, 72 k-points, 196-point k-mesh for the density and further k-points of its own for the field's response): 87 s on 16 vCPUs (AMD EPYC).", "pydefect, finite-size charge corrections, 9 runs: 2 to 3 s each on 4 vCPUs (AMD EPYC), summing to 20 s.", "Its runs, timed or not, include those on the perfect crystal, and the semilocal search for the defect's structures."]}}